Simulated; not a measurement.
{"formula": "CmClF2", "space_group": "Cmcm", "property": "refractive index and optical absorption", "method": {"name": "r²SCAN by independent particles, moved to HSE06's gap, without excitons, local fields, phonons or spin–orbit coupling", "program": "dft", "known_error": "We have no test on magnets, and in our tests on 54 other crystals with direct gaps over 1.2 eV, it missed the refractive index measured below the gap by 3% on average."}, "notes": ["In a magnet one shift for all transitions is crude, and those within an ion's own shell, which colour many such crystals, are missing. If p, d or f levels of Cm form a band edge, spin–orbit coupling mixes them, which can brighten a weak or forbidden transition, though not one that parity forbids. r²SCAN misplaces the f levels of Cm, so the transitions from or to them are unreliable.", "Spin–orbit coupling, which is left out, narrows the band gap by an estimated 0.73 eV, and may move the onsets by as much.", "The onsets share the error of HSE06's gap. We have no test on such magnets, and in our tests on four magnetic dioxides of actinides HSE06 missed the measured gap by 0.3 eV on average.", "The remaining notes are on the crystal's structure and ground state.", "Nearly all the compounds of Cm from which the hull is built are copies of like elements' compounds, so a missing competing phase is likelier than usual.", "The gap of a halide in r²SCAN is typically 25 to 35% too narrow, by our tests.", "With spin–orbit coupling a gap in r²SCAN is usually too narrow, so it needn't be nearer the real one than the gap without.", "r²SCAN can choose the wrong magnetic order, or give one to a crystal that really has none."], "caution": "The crystal's structure or ground state is in some doubt; see the notes after the results.", "values": {"refractive_index_at_long_wavelengths": 1.76, "electronic_permittivity": 3.1, "refractive_index_at_589_nm": 1.78, "refractive_index_at_589_nm_by_polarisation": {"along a": 1.78, "along b": 1.83, "along c": 1.72}, "birefringence_at_long_wavelengths": 0.098, "birefringence_at_589_nm": 0.105, "abbe_number": 63, "onset_of_direct_absorption_at_1_per_μm_eV": 6.63, "onset_above_band_gap_eV": 0.28, "onset_of_direct_absorption_at_10_per_μm_eV": 7.29, "direct_absorption_at_589_nm_per_μm": 0, "efficiency_of_an_ideal_solar_cell_0.5_μm_thick_by_direct_absorption_percent": 0.0}, "structure": {"cell": {"a": 3.893, "b": 10, "c": 7.082}, "sites": [["Cm", "4c", 0, 0.237, 0.25], ["Cl", "4c", 0, 0.9525, 0.25], ["F", "8f", 0, 0.3213, 0.566]], "relaxed_in": "r²SCAN", "starting_structure": "a guess, made by putting other elements into another crystal's structure, with its cell estimated from like compounds, by learned potentials and a fit to DFT's volumes"}, "ground_state": {"method": "r²SCAN", "program": "dft", "energy_above_hull_meV_per_atom": 0, "magnetic_order": "ferromagnetic", "kind_of_order_is_decided_in_this_method": false}, "notes_on_the_results": {"notes": ["Every transition is moved up by 1.92 eV, which makes the least direct gap 6.50 eV, as in HSE06. The band gap in HSE06 is 6.36 eV, and without a phonon or the flip of a spin nothing is absorbed between the two.", "The transition across r²SCAN's least direct gap, at Γ, is forbidden or nearly so: its Kane energy 2|p|²/m is under 0.01 eV. The first transition at that point whose mean Kane energy is 1 eV or more lies 0.93 eV higher.", "The polarisations' onsets lie close together: their spread, from where one reaches 1 per μm to where all do, is 0.05 eV.", "Up to 14 eV, the mean ε₂, smoothed by 0.1 eV, has peaks of 1.1 at 7.6 eV, 4.3 at 9.1 eV, 4.8 at 11.1 eV and 3.2 at 12.7 eV.", "The remaining notes are on the crystal's structure and ground state.", "The magnetic order is undecided, since the lowest states are too close to rank with confidence.", "The gap depends on the order: in r²SCAN and on the same k-points, another state, with opposed spins and no net moment, has a gap that is 0.14 eV wider."]}, "run_times": {"this_property": ["HSE06 single point with band energies (8 atoms, 48 k-points, bands at 1 k-point, spin-polarised): 61 s on 16 vCPUs (Intel Xeon).", "r²SCAN single point with independent-particle optics, 2 runs (8 atoms, 288 k-points, spin-polarised): 2.2 min (1 k-point for the optics, 42 empty bands) and 13 min (53 empty bands, k·p interpolation between the k-points) on 4 vCPUs (Intel Xeon).", "Together these used 79 vCPU-minutes."]}}